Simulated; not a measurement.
{"subject": "Diffusion of one W adatom on Ta(110) with Al in a quarter of its top layer", "series": ["Adatoms on Ta(110) with Al in a quarter of its top layer, in which the adatom changes", "W adatoms on Ta(110), with a solute in a quarter of its top layer, in which the solute changes"], "substrate": "The cell has Al₄Ta₆₀ and one adatom, in 11.41 × 11.41 Å at 109°, and is 22.5 Å high. It was cut from the bcc crystal (a = 3.294 Å in r²SCAN+rVV10), with close-packed rows along x, and its lowest 32 atoms are held. The added element's arrangement is a chosen model, p(2×2), and wasn't compared with others, such as mixed, clustered or misfitted ones. The clean slab was relaxed in each semilocal method, also from one random shake, which found nothing lower by over 0.02 eV. No other reconstruction was tried, whatever the real face does.", "method": {"r²SCAN+rVV10": "Plane-wave PAW in the DFT code, with a cutoff of 450 eV (the middle of a smooth one), 3 × 3 k-points centred on Γ, Gaussian smearing of 0.15 eV extrapolated to zero, and a dipole correction. Spin is collinear, with a free moment. Each site and saddle is converged to 0.03 eV/Å on DFT's own forces, and each saddle's DFT curvature along its path is negative or nearly zero, unless a doubt says otherwise. Forces had an SCF tolerance of 1e-6 eV an atom, which is looser than the default. Each energy had the default, and the program's search for lower electronic states.", "PBEsol": "Converged in the same way at its own lattice constant (-0.4%), with a cutoff of 420 eV. Its points began at r²SCAN+rVV10's, and it had no search of its own for other sites or paths.", "RPBE": "Converged in the same way at its own lattice constant (+1.4%), with a cutoff of 420 eV. Its points began at r²SCAN+rVV10's, and it had no search of its own for other sites or paths.", "search": "The learned potential PET-MAD-S v1.6.0 and then PET-OMAD-S v1.0.0, corrected to this case's 28 r²SCAN+rVV10 points, proposed the structures. From 13 unlike places it found 2 sites and traced 5 paths between sites, and 2 exchanges with one surface atom, of which DFT followed the lowest if it came within about 0.6 eV of the hops. Every energy here is DFT's, but which sites a saddle joins, and the stability of each point in other directions, rest on that corrected potential.", "left_out": "The energies have no zero-point or thermal part, and no spin–orbit coupling. The cell is neutral, and the surface has no defects but those named."}, "known_errors": ["No measurement on a strained, capped, alloyed or partly covered metal was compared. Against 87 measured barriers on flat faces, mostly of metals, r²SCAN+rVV10's median error is 26% (0.08 eV), more often too high than too low, which misses our mark of 20%. Between cases that share an adatom or a substrate and differ by over 0.1 eV, it has the right order in 169 of 186 pairs, with a mean error of 47% of the mean difference. The measurements have errors too, and those of different laboratories sometimes differ severalfold. On the 67 that all three have, the median errors are 25% in r²SCAN+rVV10, 26% in PBEsol and 19% in RPBE.", "Against 26 measured adsorption energies of metal atoms, nearly all on metals, r²SCAN+rVV10's median error is 26% (0.53 eV; always guessing the measured median gives 15%), and it binds too strongly in 21. That misses our mark of 10%.", "A harder search from other starts, begun on another potential, was made for 24 random cases of this sort. It changed none of 31 barriers by over 0.03 eV, and 2 more had a value in only one of the searches. Rearranged structures are only met by chance, and it met one over 0.1 eV below the usual search's lowest in 1 of those cases. In one its lowest site was 1.6 eV (20%) higher.", "In 15 random cases on flat metals, two more layers with a finer k-mesh and more vacuum changed barriers by a mean of 0.01 eV (2% of their mean size) and at most 0.03 eV, and adsorption energies by a mean of 0.04 eV (1% or less of their mean size) and at most 0.14 eV. In 1 case the larger cell gave no barrier. In one more the two cells' lowest sites were unlike structures, 2.8 eV apart.", "In 11 random cases on flat metals, a wider cell changed barriers by a mean of 0.01 eV (3% of their mean size) and at most 0.07 eV, and adsorption energies by a mean of 0.04 eV (1% of their mean size) and at most 0.11 eV. In one more the two cells' lowest sites were unlike structures, 1.1 eV apart."], "meanings": "An adsorption energy is from the clean slab and the free atom, and is negative where the atom binds. A barrier for hopping is the highest saddle on the lowest route that was found from the adatom's lowest site to a copy of it, less that site's energy. A structure counts as rearranged, and not as a site, if an atom of the slab has left its place, or if the adatom lies over 2 Å below where it would touch the slab from above (by covalent radii). In an exchange the adatom takes a surface atom's place, and that atom becomes the adatom. Its barrier also counts from the lowest site.", "energies_eV": {"barrier for hopping, in the easiest direction": {"r²SCAN+rVV10": 1.502, "PBEsol": 1.484, "RPBE": 1.422}, "barrier for exchange with a surface atom": {"r²SCAN+rVV10": 1.56, "PBEsol": 1.45, "RPBE": 1.419}, "adsorption energy": {"r²SCAN+rVV10": -6.425, "PBEsol": -7.185, "RPBE": -6.054}, "energy after an exchange, from the adatom's lowest site": {"r²SCAN+rVV10": -1.413}}, "agreement_between_methods": ["The barrier for hopping spans 0.080 eV among these 3 methods, or 5% of their mean size.", "The adsorption energy spans 1.131 eV among these 3 methods, or 17% of their mean size.", "Of the easiest hop and exchange, the easiest hop is lower in r²SCAN+rVV10, while exchange is lower in PBEsol, while the two lie within 0.02 eV in RPBE.", "They agree on the sign of each energy that more than one of them gives."], "rates_per_second": {"about": "At 25, 100, 250 and 400 °C, for crossing one copy of that saddle from the site that its barrier counts from, by transition-state theory with no tunnelling or recrossing. Every method takes r²SCAN+rVV10's prefactors, which treat the adatom alone, on a held slab, as a quantum harmonic oscillator. The prefactors haven't been checked against measurements, and an error of 0.1 eV in a barrier changes a rate 49-fold at 25 °C and 5.6-fold at 400 °C.", "hopping, in the easiest direction": {"prefactor": "3.9e12, 3.9e12, 3.9e12, 3.9e12 (from vibrations of 3.2, 3.6 and 4.6 THz at the site, and 2.9 and 4.7 THz across the saddle)", "r²SCAN+rVV10": "1.6e-13, 2.0e-8, 1.3e-2, 2.2e1", "PBEsol": "3.2e-13, 3.5e-8, 2.0e-2, 3.0e1", "RPBE": "3.6e-12, 2.4e-7, 7.8e-2, 8.8e1", "fastest_over_slowest": "23, 12, 5.9, 4"}, "exchange with a surface atom": {"prefactor": "3.9e12, 3.9e12, 3.9e12, 3.9e12 (assumed to be that for hopping in the easiest direction, so these rates may be tenfold off or more)", "r²SCAN+rVV10": "1.7e-14, 3.3e-9, 3.6e-3, 8.1e0", "PBEsol": "1.2e-12, 1.0e-7, 4.2e-2, 5.4e1", "RPBE": "4.1e-12, 2.7e-7, 8.3e-2, 9.2e1", "fastest_over_slowest": "2.4e2, 80, 23, 11"}}, "routes_in_r²SCAN+rVV10": {"barrier for hopping, in the easiest direction": "Routes of this height span the whole plane. On the corrected potential one of them has 2 moves, of 2.6 and 3.1 Å, and advances by (1.9, -5.4) Å.", "barrier for exchange with a surface atom": "On the corrected potential the Al atom that is pushed out ends 3.5 Å from where the adatom was."}, "sites_and_saddles_in_r²SCAN+rVV10": {"lowest site": {"place": "a long bridge (the lattice's own site)", "nearest_neighbours_A": "1 Ta at 2.46, 1 Al at 2.53, 2 Ta at 2.58", "height_over_the_clean_slab's_outermost_atom_A": 1.38, "most_displaced_atom_of_the_slab": "Ta, by 0.43 Å", "adatom's_Bader_charge_e": -1.22, "adatom's_Hirshfeld_moment_muB": 0.0, "change_in_the_work_function_eV": -0.19, "atoms_around_the_adatom_A": "W 0.00 0.00 0.00; Ta -1.11 -1.57 -1.54; Al 1.18 1.67 -1.50; Ta 1.87 -1.11 -1.40; Ta -1.67 1.39 -1.40; Ta 0.05 0.07 -3.62"}, "saddle of the hop": {"energy_over_the_lowest_site_eV": 1.502, "place": "a short bridge", "nearest_neighbours_A": "1 Ta at 2.41", "height_over_the_clean_slab's_outermost_atom_A": 1.7, "most_displaced_atom_of_the_slab": "Ta, by 0.39 Å", "adatom's_Bader_charge_e": -1.08, "adatom's_Hirshfeld_moment_muB": 1.04, "cell's_moment_muB": 1.37, "change_in_the_work_function_eV": -0.25, "adatom's_rough_share_of_the_motion_along_the_path": 0.92, "atoms_around_the_adatom_A": "W 0.00 0.00 0.00; Ta -1.54 0.15 -1.85; Al 1.43 -0.05 -2.02; Ta -0.43 -2.42 -1.63; Ta 0.46 2.47 -1.66; Ta 2.39 -2.66 -1.78; Ta -2.42 2.88 -1.70"}, "saddle of the exchange": {"energy_over_the_lowest_site_eV": 1.56, "nearest_neighbours_A": "1 Ta at 2.52, 2 Ta at 2.53, 1 Al at 2.55", "height_over_the_clean_slab's_outermost_atom_A": 1.0, "most_displaced_atom_of_the_slab": "Al, by 1.62 Å, with its neighbours 1 W at 2.55, 1 Ta at 2.62, 2 Ta at 2.71 Å", "adatom's_Bader_charge_e": -1.1, "adatom's_Hirshfeld_moment_muB": -0.48, "cell's_moment_muB": 0.18, "change_in_the_work_function_eV": 0.0, "adatom's_rough_share_of_the_motion_along_the_path": 0.49, "atoms_around_the_adatom_A": "W 0.00 0.00 0.00; Ta -1.33 -1.87 -1.05; Ta -2.00 1.09 -1.10; Ta 1.70 -1.52 -1.10; Al 1.47 2.08 0.11; Ta -0.17 -0.25 -3.14; Ta 3.66 1.10 -1.15; Ta -0.19 3.82 -1.15"}, "end of the exchange": {"energy_over_the_lowest_site_eV": -1.413, "nearest_neighbours_A": "1 Al at 2.58, 2 Ta at 2.70, 1 Ta at 2.72, 2 Ta at 2.73, 1 Ta at 2.76, 2 Ta at 3.24", "height_over_the_clean_slab's_outermost_atom_A": -0.1, "most_displaced_atom_of_the_slab": "Al, by 2.49 Å, with its neighbours 1 W at 2.58, 1 Ta at 2.62, 2 Ta at 2.88 Å", "place": "in the place of the atom that it pushed out", "adatom's_Bader_charge_e": -1.28, "adatom's_Hirshfeld_moment_muB": 0.0, "change_in_the_work_function_eV": -0.03, "atoms_around_the_adatom_A": "W 0.00 0.00 0.00; Al 0.99 1.40 1.93; Ta -2.70 -0.03 0.01; Ta 0.88 -2.56 0.01; Ta -0.94 -1.33 -2.18; Ta -0.86 2.58 0.06; Ta 2.72 0.04 0.06; Ta 0.98 1.38 -2.18; Ta 1.93 -1.33 -2.23; Ta -1.90 1.38 -2.23; Ta -1.96 -2.78 0.06; Ta 2.03 2.87 0.02"}, "other site 1": {"energy_over_the_lowest_site_eV": 0.427, "place": "a long bridge (the lattice's own site)", "nearest_neighbours_A": "2 Ta at 2.49, 1 Ta at 2.66", "height_over_the_clean_slab's_outermost_atom_A": 1.61, "most_displaced_atom_of_the_slab": "Al, by 0.18 Å", "adatom's_Bader_charge_e": -0.95, "adatom's_Hirshfeld_moment_muB": 0.0, "change_in_the_work_function_eV": -0.23, "atoms_around_the_adatom_A": "W 0.00 0.00 0.00; Ta 0.86 1.52 -1.77; Ta -1.15 -1.32 -1.77; Ta 1.76 -1.25 -1.55; Al -1.93 1.37 -1.49; Ta -0.15 0.11 -3.99"}}, "clean_surface": {"work_function_eV": {"r²SCAN+rVV10": 4.56, "PBEsol": 4.51, "RPBE": 4.29}, "top_layer's_d_band_centre_from_the_Fermi_level_eV": {"r²SCAN+rVV10": {"Ta": 1.15}}}, "free_atom": {"moment_muB": {"r²SCAN+rVV10": 6.0, "PBEsol": 6.0, "RPBE": 6.0}, "note": "Each is that method's lowest state, while the real atom has 4 unpaired electrons (by ASE's table)."}, "run_times": ["r²SCAN+rVV10 relaxation of a bulk metal in the DFT code (1 atoms): 12 s on 8 vCPUs (AMD EPYC).", "r²SCAN+rVV10 relaxation of a clean slab (64 atoms): 933 s on 16 vCPUs (AMD EPYC).", "search for sites and paths on the learned potential PET-MAD-S v1.6.0 (65 atoms): 436 s on 8 vCPUs (AMD EPYC).", "r²SCAN+rVV10 single points that steer the search in the DFT code, 6 runs (65 atoms): 690 to 1,423 s each on 16 vCPUs (AMD EPYC 9755, Intel Xeon, Intel Xeon 6975P-C, Intel Xeon Platinum 8488C).", "search for sites and paths on the learned potential PET-OMAD-S v1.0.0, corrected to the DFT points so far, 2 runs (65 atoms): 322 to 425 s each on 8 vCPUs (AMD EPYC).", "r²SCAN+rVV10 points that settle a minimum, and its search for lower states, in the DFT code, 3 runs (65 atoms): 1,450 to 4,234 s each on 16 vCPUs (AMD EPYC, Intel Xeon).", "r²SCAN+rVV10 points that settle a saddle, and its search for lower states, in the DFT code, 2 runs (65 atoms): 2,050 to 3,882 s each on 16 vCPUs (AMD EPYC, Intel Xeon 6975P-C).", "r²SCAN+rVV10 single point of a clean slab, with the search for lower states, in the DFT code (64 atoms): 1,104 s on 16 vCPUs (Intel Xeon).", "r²SCAN+rVV10 states of a free atom in the DFT code (1 atoms): 31 s on 8 vCPUs (AMD EPYC).", "r²SCAN+rVV10 single points for the adatom's vibrations in the DFT code, 2 runs (65 atoms): 590 to 1,592 s each on 16 vCPUs (Intel Xeon, Intel Xeon 6975P-C).", "PBEsol relaxation of a bulk metal in the DFT code (1 atoms): 8 s on 8 vCPUs (AMD EPYC).", "PBEsol relaxation of a clean slab, 2 runs (64 atoms): 34 to 476 s each on 16 vCPUs (AMD EPYC).", "PBEsol single point of a clean slab, with the search for lower states, in the DFT code (64 atoms): 746 s on 16 vCPUs (Intel Xeon).", "PBEsol states of a free atom in the DFT code (1 atoms): 13 s on 8 vCPUs (AMD EPYC).", "PBEsol points that settle a minimum, and its search for lower states, in the DFT code (65 atoms): 1,054 s on 16 vCPUs (AMD EPYC 9755).", "PBEsol points that settle a saddle, and its search for lower states, in the DFT code, 2 runs (65 atoms): 1,346 to 1,788 s each on 16 vCPUs (Intel Xeon, Intel Xeon 6975P-C).", "RPBE relaxation of a bulk metal in the DFT code (1 atoms): 9 s on 8 vCPUs (AMD EPYC).", "RPBE relaxation of a clean slab, 2 runs (64 atoms): 43 to 765 s each on 16 vCPUs (AMD EPYC, Intel Xeon).", "RPBE single point of a clean slab, with the search for lower states, in the DFT code (64 atoms): 452 s on 16 vCPUs (AMD EPYC).", "RPBE states of a free atom in the DFT code (1 atoms): 13 s on 8 vCPUs (AMD EPYC).", "RPBE points that settle a minimum, and its search for lower states, in the DFT code (65 atoms): 688 s on 16 vCPUs (AMD EPYC).", "RPBE points that settle a saddle, and its search for lower states, in the DFT code, 2 runs (65 atoms): 1,738 to 1,908 s each on 16 vCPUs (AMD EPYC, Intel Xeon 6975P-C)."]}